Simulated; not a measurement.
{"formula": "K2In3", "space_group": "I4/mmm", "property": "electric field gradients and quadrupole couplings", "method": {"name": "r²SCAN", "program": "dft", "known_error": "In our tests on 74 crystals, 83 quadrupole couplings of various elements lay typically 10% from the measured ones, and within 25% four times in five, though small ones can be far off."}, "notes": ["The gradients are for atoms at rest. Vzz is the tensor's principal value of largest size. A coupling is the size of eQVzz/h, for the isotope's tabulated quadrupole moment Q (Stone, IAEA, INDC(NDS)-0833, 2021). A site's number counts its element's sites in the structure's order.", "Spin–orbit coupling is left out, which can move the gradients at and beside In. In our tests it moved some heavy elements' by next to nothing, and Bi's in Bi₂Se₃ by over half."], "caution": "The crystal's structure or ground state is in some doubt; see the notes after the results.", "values": {"sites": {"K1": {"Vzz_1e21_V_per_m2": -0.028, "asymmetry": 0.0, "isotope": "39K", "quadrupole_coupling_size_MHz": 0.041, "highest_NQR_line_MHz": 0.02}, "K2": {"Vzz_1e21_V_per_m2": 0.22, "asymmetry": 0.0, "isotope": "39K", "quadrupole_coupling_size_MHz": 0.324, "highest_NQR_line_MHz": 0.162}, "In1": {"Vzz_1e21_V_per_m2": -12.3, "asymmetry": 0.0, "Vzz_axis": "along c", "isotope": "115In", "quadrupole_coupling_size_MHz": 229, "highest_NQR_line_MHz": 38.2}, "In2": {"Vzz_1e21_V_per_m2": -5.45, "asymmetry": 0.16, "Vzz_axis": "at right angles to c (towards a neighbouring In)", "isotope": "115In", "quadrupole_coupling_size_MHz": 102, "highest_NQR_line_MHz": 16.9}}}, "structure": {"cell": {"a": 6.847, "c": 15.277}, "sites": [["K", "4d", 0, 0.5, 0.25], ["K", "4e", 0, 0, 0.3913], ["In", "4e", 0, 0, 0.1532], ["In", "8i", 0.2964, 0, 0]], "relaxed_in": "r²SCAN", "starting_structure": "a calculated one from the Alexandria database"}, "ground_state": {"method": "r²SCAN", "program": "dft", "energy_above_hull_meV_per_atom": 1, "magnetic_order": "none"}, "notes_on_the_results": {"notes": ["By Löwdin's projections, In1's p orbital along the axis of Vzz holds 0.92 electrons, and the two across it 0.67 each on average; In2's p orbital along the axis of Vzz holds 0.77 electrons, and the two across it 0.76 each on average. These counts move charge from anions to cations, so they compare only between sites with like neighbours, and to about 0.03 electron. In our tests such counts followed large changes of a gradient, but not always those of about 10%.", "The remaining notes are on the crystal's structure and ground state.", "In r²SCAN, a gap as narrow as this crystal's is often half the real one, or less."]}, "run_times": {"this_property": ["r²SCAN single point with electric field gradients (10 atoms, 147 k-points): 22 s on 4 vCPUs (Intel Xeon).", "r²SCAN single point (10 atoms, 147 k-points): 12 s on 4 vCPUs (AMD EPYC).", "Together these used 2.3 vCPU-minutes."]}}